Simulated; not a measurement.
{"formula": "UNi2", "space_group": "P6_3/mmc", "property": "magnetic ground state among collinear orders", "method": {"name": "r²SCAN", "program": "dft", "known_error": "On compounds of Ce, Yb and the actinides in our tests, it told rightly whether a magnet has a net moment or is an antiferromagnet in 29 of 41, and gave moments to 30 of 43 that have no magnetic order."}, "notes": ["The moments are spins alone, and a site's is that within a sphere whose radius is about 0.4 of its atom's shortest bond.", "A label such as Ni1 counts that element's sites, in the structure's order.", "The values with spin–orbit coupling rest on a further run, with no atom moved and the spins started along c. All the others leave it out. A small change in an actinide's spin doesn't show that the coupling matters little.", "A partly filled 5f shell has several states in r²SCAN, and a calculation can end in one that is up to 0.1 eV per atom above the lowest, with another gap and another ranking of the magnetic orders. In our tests, r²SCAN's volumes for metals with moments on uranium ran from 4% too small to 7% too large.", "The moments on uranium are the spins alone, without the orbital moment, which opposes the spin and is usually as large or larger. The real moments on uranium, and their order, may be quite different, and in many such metals they vanish.", "DFT can miss strong correlation in the 5f bands of uranium, so the real states at the Fermi level may be quite different.", "r²SCAN can give a metal moments that are too large, or that the real one lacks, and can choose the wrong order."], "caution": "Some of these results are doubtful; see the notes after them.", "structure": {"cell": {"a": 4.897, "c": 8.248}, "sites": [["U", "4f", "1/3", "2/3", 0.0569], ["Ni", "2a", 0, 0, 0], ["Ni", "6h", 0.8354, 0.6708, 0.25]], "relaxed_in": "r²SCAN", "starting_structure": "a measured one from the Crystallography Open Database"}, "values": {"magnetic_order": "antiferromagnetic", "kind_of_order_is_decided_in_this_method": false, "net_moment_μB_per_formula_unit": 0.0, "site_moments_μB": {"U": [1.54, -1.54], "Ni1": [0.04, -0.04], "Ni2": [0.09, -0.09, 0.0]}, "with_spin_orbit": {"sizes_of_spin_moments_μB": {"U": 1.34}}, "without_it_on_the_same_k_points": {"sizes_of_spin_moments_μB": {"U": 1.54}}, "list_of_orders": [{"order": "parallel spins", "energy_meV_per_magnetic_atom": 0}, {"order": "the ground state's order (spins opposed in 1/3 of the U–U pairs at 2.99 Å, none at 3.14 Å and 2/3 at 5.74 Å)", "energy_meV_per_magnetic_atom": 2.6}, {"order": "spins opposed in 1/3 of the U–U pairs at 2.99 Å, none at 3.14 Å and all at 5.74 Å", "energy_meV_per_magnetic_atom": 10.6}, {"order": "spins opposed in 2/3 of the U–U pairs at 2.99 Å, none at 3.14 Å and none at 5.74 Å", "energy_meV_per_magnetic_atom": 19.5}, {"order": "spins opposed in all of the U–U pairs at 2.99 Å, none at 3.14 Å and all at 5.74 Å", "energy_meV_per_magnetic_atom": 46}]}, "measured": ["The measured magnetic order of its U atoms is ferromagnetic, by neutron diffraction, at low temperature (quoted by Nykwest et al., RSC Advances, 2023).", "A real order can be non-collinear, or repeat over a longer distance than any of the few arrangements that are calculated.", "Measured: saturation moment per atom 0.0433 μB (hexagonal Laves).", "Measured: saturation moment per atom 0.04 μB.", "Measured: saturation moment per atom 0.04 μB (MgZn2 type, 4.2 K)."], "ground_state": {"method": "r²SCAN", "program": "dft", "energy_above_hull_meV_per_atom": 30}, "notes_on_the_results": {"notes": ["By their coarse meshes of k-points, the list's energies can be several meV off.", "The magnetic order is undecided, since the lowest states are too close to rank with confidence. One of them has a net moment of 1.5 μB per formula unit, and the values are for another. Spins are opposed in 1/3 of the U–U pairs at 2.98 Å and in none at 3.19 Å. The spins form (110) layers 2.4 Å apart, two up and two down.", "This is the lowest state found from ten collinear starts. The list's distances and energies, per U, are from rougher runs with fewer k-points, on the structure relaxed from parallel spins. With the two compared states relaxed and with the full k-points, this state lies 3.8 meV per U below parallel spins. The list leaves out further states, from +22 up.", "In its magnetic order, a distortion strains the crystal by up to 0.5% and shifts atoms by up to 0.03 Å, which is averaged out in the structure that is given."]}}